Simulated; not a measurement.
{"formula": "Sr4MnSn3O12", "space_group": "Im-3m", "property": "altermagnetism and spin splitting", "method": {"name": "r²SCAN+U (U = 1.7 eV on Mn)", "program": "dft", "known_error": "Its classing of a given order agreed with a second analysis for all 137 antiferromagnets in our tests, so it is as sure as the calculated order and structure."}, "notes": ["These values belong to the calculated collinear order, which may well not be the real one, and another order would have others.", "In the calculated order, spins are opposed in half of the Mn–Mn pairs at 6.92 Å and in 2/3 at 7.99 Å. The real crystal's pattern can be another.", "The values leave out spin–orbit coupling.", "The remaining notes are on the crystal's structure and ground state.", "In our tests on oxides, the gap in r²SCAN with a U missed measured ones by 0.5 eV on average, and was about as often too wide as too narrow.", "r²SCAN+U can choose the wrong magnetic order, or give one to a crystal that really has none."], "caution": "The crystal's structure or ground state is in some doubt; see the notes after the results.", "structure": {"cell": {"a": 7.995}, "sites": [["Sr", "8c", 0.25, 0.25, 0.25], ["Mn", "2a", 0, 0, 0], ["Sn", "6b", 0, 0.5, 0.5], ["O", "12d", 0.25, 0, 0.5], ["O", "12e", 0.2412, 0, 0]], "relaxed_in": "r²SCAN+U (U = 1.7 eV on Mn)", "starting_structure": "a calculated one from the Alexandria database"}, "values": {"is_altermagnet": false, "largest_spin_moment_within_a_sphere_μB": 2.65}, "ground_state": {"method": "r²SCAN+U", "program": "dft", "energy_above_hull_meV_per_atom": 48, "magnetic_order": "antiferromagnetic", "kind_of_order_is_decided_in_this_method": false}, "notes_on_the_results": {"notes": ["It isn't an altermagnet, since a translation takes one spin's atoms to the other's, which makes the two spins' bands the same at every k-point. None of the orders that were searched is one.", "The remaining notes are on the crystal's structure and ground state.", "The magnetic order is undecided, since the lowest states are too close to rank with confidence.", "The gap depends on the order: in r²SCAN+U and on the same k-points, another state, with a net moment of 3.0 μB per formula unit, has a gap that is 0.13 eV narrower."]}}